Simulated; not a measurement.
{"formula": "Y2Rh12Sb7", "space_group": "P-3", "property": "electric field gradients and quadrupole couplings", "method": {"name": "r²SCAN", "program": "dft", "known_error": "In our tests on 74 crystals, 83 quadrupole couplings of various elements lay typically 10% from the measured ones, and within 25% four times in five, though small ones can be far off."}, "notes": ["The gradients are for atoms at rest. Vzz is the tensor's principal value of largest size. A coupling is the size of eQVzz/h, for the isotope's tabulated quadrupole moment Q (Stone, IAEA, INDC(NDS)-0833, 2021). A site's number counts its element's sites in the structure's order.", "Spin–orbit coupling is left out, which can move the gradients at and beside Sb. In our tests it moved some heavy elements' by next to nothing, and Bi's in Bi₂Se₃ by over half."], "caution": "Some of these results are doubtful; see the notes after them.", "values": {"sites": {"Y": {"Vzz_1e21_V_per_m2": -0.84, "asymmetry": 0.0}, "Rh1": {"Vzz_1e21_V_per_m2": -3.11, "asymmetry": 0.26}, "Rh2": {"Vzz_1e21_V_per_m2": -1.83, "asymmetry": 0.94}, "Sb1": {"Vzz_1e21_V_per_m2": 25.6, "asymmetry": 0.0, "Vzz_axis": "along c", "isotope": "121Sb", "quadrupole_coupling_size_MHz": 336, "highest_NQR_line_MHz": 101}, "Sb2": {"Vzz_1e21_V_per_m2": -4.88, "asymmetry": 0.81, "Vzz_axis": "at 12° to its shortest bond (to Rh)", "isotope": "121Sb", "quadrupole_coupling_size_MHz": 64.1, "highest_NQR_line_MHz": 17.5}}}, "structure": {"cell": {"a": 10.446, "c": 4.043}, "sites": [["Y", "2d", "1/3", "2/3", 0.2564], ["Rh", "6g", 0.065, 0.444, 0.7495], ["Rh", "6g", 0.1185, 0.2644, 0.2564], ["Sb", "1a", 0, 0, 0], ["Sb", "6g", 0.1143, 0.7093, 0.7534]], "relaxed_in": "r²SCAN", "starting_structure": "a guess, made by putting other elements into a known structure and scaling its cell"}, "ground_state": {"method": "r²SCAN", "program": "dft", "energy_above_hull_meV_per_atom": 0, "magnetic_order": "none"}, "notes_on_the_results": {"notes": ["By Löwdin's projections, Sb1's p orbital along the axis of Vzz holds 0.97 electrons, and the two across it 1.11 each on average; Sb2's p orbital along the axis of Vzz holds 1.13 electrons, and the two across it 1.12 each on average. These counts move charge from anions to cations, so they compare only between sites with like neighbours, and to about 0.03 electron. In our tests an imbalance of under 0.2 electron followed the gradient poorly.", "At Y, Rh1 and Rh2, a coarser mesh of k-points may change the gradient by up to a quarter, or by 0.04 × 10²¹ V/m² where it is small.", "Where the asymmetry is near 1, Vzz's sign and axis say little."]}, "run_times": {"this_property": ["r²SCAN single point with electric field gradients, 2 runs (21 atoms): 25 s (300 k-points) and 57 s (468 k-points) on 16 vCPUs (Intel Xeon).", "r²SCAN single point (21 atoms, 300 k-points): 43 s on 16 vCPUs (Intel Xeon).", "Together these used 33 vCPU-minutes."]}}